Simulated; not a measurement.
{"formula": "Ti4Pd3Cu2", "space_group": "C2/m", "property": "Bader charges", "method": {"name": "r²SCAN, with Bader's analysis of the density", "program": "our DFT code", "known_error": "In our tests on over 100 crystals, our DFT code's and VASP's mean charges of an element differed by 0.01 e in the median, and by about 0.3 e at most, in perchlorates, where our DFT code's match a calculation with all the electrons."}, "notes": ["Sites are numbered by element in the order of the structure's list, and are given only where an element's atoms differ by 0.05 e or more.", "A Bader charge is not an oxidation state: in a salt it's usually smaller, and in an alloy it also counts how the atoms share the space.", "Our own script averages the atoms' charges, and gives any maximum of the density on a bond between two like atoms of a non-metal or metalloid to those atoms.", "Electrons between the atoms, as in an electride, count as an atom's unless the density has a maximum there.", "The remaining notes are on the crystal's structure and ground state.", "r²SCAN can give a metal moments that are too large, or that the real one lacks, and can choose the wrong order."], "structure": {"cell": {"a": 8.731, "b": 3.939, "c": 8.149, "beta": 108.07}, "sites": [["Ti", "4i", 0.0178, 0, 0.3369], ["Ti", "4i", 0.3329, 0, 0.1152], ["Pd", "2a", 0, 0, 0], ["Pd", "4i", 0.3339, 0, 0.4417], ["Cu", "4i", 0.3289, 0, 0.7817]], "relaxed_in": "r²SCAN", "starting_structure": "a calculated one from the Alexandria database"}, "values": {"mean_charges_e": {"Ti": 1.22, "Pd": -1.19, "Cu": -0.67}, "charges_of_unlike_sites_e": {"Ti1": 1.29, "Ti2": 1.16, "Pd1": -1.47, "Pd2": -1.04}, "mean_basin_volumes_Å3": {"Ti": 10.9, "Pd": 19.6, "Cu": 15.3}}, "ground_state": {"method": "r²SCAN", "program": "our DFT code", "energy_above_hull_meV_per_atom": 88, "magnetic_order": "antiferromagnetic"}, "run_times": {"this_property": ["Our DFT code, r²SCAN single point with Bader charges (18 atoms, 392 k-points, spin-polarised): 3.5 min on 16 vCPUs (Intel Xeon)."]}}